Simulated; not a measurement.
{"subject": "Diffusion of one Ag adatom on bare RuAl(110)", "series": ["Adatoms on bare RuAl(110), in which the adatom changes", "Ag adatoms on bare faces of compounds and semiconductors, in which the substrate changes"], "substrate": "The cell has Al₃₂Ru₃₂ and one adatom, in 11.91 × 10.31 Å at 125°, and is 21.8 Å high. The slab was cut from the bulk crystal, with 4 atomic layers. The lowest 2 are held at the bulk's places. Its lattice constants are r²SCAN+rVV10's. In r²SCAN+rVV10 this slab is slightly lower with weak magnetic moments, which may be an artefact of the functional. The clean slab was relaxed in each semilocal method, also from one random shake, which found nothing lower by over 0.02 eV.", "method": {"rev-vdW-DF2": "Plane-wave PAW in the DFT code, with a cutoff of 420 eV (the middle of a smooth one), 3 × 3 k-points centred on Γ, Gaussian smearing of 0.15 eV extrapolated to zero, and a dipole correction. Sites and saddles were run without spin, unless a test of each found a lower magnetic state. Each site and saddle is converged to 0.03 eV/Å on DFT's own forces, and each saddle's DFT curvature along its path is negative or nearly zero, unless a doubt says otherwise. Forces had an SCF tolerance of 1e-6 eV an atom, which is looser than the default. Each energy had the default, and the program's search for lower electronic states. In a magnetic slab that search keeps the order of the slab's moments.", "r²SCAN+rVV10": "Converged in the same way in the same cell, with a cutoff of 450 eV. Its points began at rev-vdW-DF2's, and it had no search of its own for other sites or paths.", "RPBE": "Converged in the same way in the same cell, with a cutoff of 420 eV. Its points began at rev-vdW-DF2's, and it had no search of its own for other sites or paths.", "search": "The learned potential PET-MAD-S v1.6.0, corrected to this case's 16 rev-vdW-DF2 points, proposed the structures. From 9 unlike places it found 2 sites and traced 5 paths between sites. Exchange with the surface's atoms isn't covered. Every energy here is DFT's, but which sites a saddle joins, and the stability of each point in other directions, rest on that corrected potential.", "left_out": "The energies have no zero-point or thermal part, and no spin–orbit coupling. The cell is neutral, and the surface has no defects but those named."}, "known_errors": ["Against 87 measured barriers on flat faces, mostly of metals, r²SCAN+rVV10's median error is 26% (0.08 eV), more often too high than too low, which misses our mark of 20%. Between cases that share an adatom or a substrate and differ by over 0.1 eV, it has the right order in 169 of 186 pairs, with a mean error of 47% of the mean difference. The measurements have errors too, and those of different laboratories sometimes differ severalfold. Only 9 of them aren't on metals (Ge(001), Si(001), TiO2(110), graphene), and there the median error is 31% (0.09 eV), or 26% in PBEsol.", "Against 26 measured adsorption energies of metal atoms, nearly all on metals, r²SCAN+rVV10's median error is 26% (0.53 eV; always guessing the measured median gives 15%), and it binds too strongly in 21. That misses our mark of 10%.", "A harder search from other starts, begun on another potential, was made for 19 random cases of this sort (4 slower ones, on the less symmetric faces above all, had not ended, and may do worse). It changed 1 of 18 barriers by over 0.03 eV (+0.12 eV), and 3 more had a value in only one of the searches. Rearranged structures are only met by chance, and it met one over 0.1 eV below the usual search's lowest in 4 of those cases. In one its lowest site was 0.1 eV (3%) lower.", "Thicker or wider slabs of this sort weren't tried with an adatom."], "meanings": "An adsorption energy is from the clean slab and the free atom, and is negative where the atom binds. A barrier for hopping is the highest saddle on the lowest route that was found from the adatom's lowest site to a copy of it, less that site's energy. A structure counts as rearranged, and not as a site, if an atom of the slab has left its place, or if the adatom lies over 2 Å below where it would touch the slab from above (by covalent radii).", "doubts": ["Some of these results are doubtful; see the notes after them."], "energies_eV": {"barrier for hopping, in the easiest direction": {"rev-vdW-DF2": 0.234, "r²SCAN+rVV10": 0.224, "RPBE": 0.207}, "adsorption energy": {"rev-vdW-DF2": -2.557, "r²SCAN+rVV10": -2.777, "RPBE": -1.997}}, "agreement_between_methods": ["The barrier for hopping spans 0.027 eV among these 3 methods, or 12% of their mean size.", "The adsorption energy spans 0.780 eV among these 3 methods, or 32% of their mean size.", "They agree on the sign of each energy that more than one of them gives."], "rates_per_second": {"about": "At 25, 100, 250 and 400 °C, for crossing one copy of that saddle from the site that its barrier counts from, by transition-state theory with no tunnelling or recrossing. Every method takes rev-vdW-DF2's prefactors, which treat the adatom alone, on a held slab, as a quantum harmonic oscillator. The prefactors haven't been checked against measurements, and an error of 0.1 eV in a barrier changes a rate 49-fold at 25 °C and 5.6-fold at 400 °C.", "hopping, in the easiest direction": {"prefactor": "7.2e11, 7.2e11, 7.2e11, 7.2e11 (from vibrations of 0.6, 2.1 and 3.9 THz at the site, and 1.8 and 3.8 THz across the saddle)", "rev-vdW-DF2": "8.0e7, 5.0e8, 4.0e9, 1.3e10", "r²SCAN+rVV10": "1.2e8, 6.8e8, 5.0e9, 1.5e10", "RPBE": "2.3e8, 1.2e9, 7.3e9, 2.0e10", "fastest_over_slowest": "2.9, 2.3, 1.8, 1.6"}}, "routes_in_rev-vdW-DF2": {"barrier for hopping, in the easiest direction": "Routes of this height span the whole plane. On the corrected potential one of them has 1 move, of 3.0 Å, and advances by (3.0, 0.0) Å."}, "sites_and_saddles_in_rev-vdW-DF2": {"lowest site": {"nearest_neighbours_A": "2 Ru at 2.70, 1 Al at 2.86", "height_over_the_clean_slab's_outermost_atom_A": 2.21, "most_displaced_atom_of_the_slab": "Al, by 0.03 Å", "adatom's_Bader_charge_e": -0.11, "adatom's_Hirshfeld_moment_muB": 0.0, "change_in_the_work_function_eV": -0.29, "atoms_around_the_adatom_A": "Ag 0.00 0.00 0.00; Ru -1.51 -0.26 -2.22; Ru 1.51 -0.27 -2.22; Al 0.00 1.85 -2.18; Al 0.00 -2.36 -2.18; Al -2.97 1.85 -2.20; Al 2.97 1.85 -2.20"}, "saddle of the hop": {"energy_over_the_lowest_site_eV": 0.234, "nearest_neighbours_A": "1 Al at 2.57, 1 Ru at 2.66", "height_over_the_clean_slab's_outermost_atom_A": 2.17, "most_displaced_atom_of_the_slab": "Al, by 0.10 Å", "adatom's_Bader_charge_e": -0.22, "adatom's_Hirshfeld_moment_muB": 0.0, "change_in_the_work_function_eV": -0.31, "adatom's_rough_share_of_the_motion_along_the_path": 0.97, "atoms_around_the_adatom_A": "Ag 0.00 0.00 0.00; Al 0.92 0.84 -2.25; Ru -0.59 -1.34 -2.22; Al -2.08 0.77 -2.15; Ru 2.34 -1.32 -2.16; Ru -0.61 2.91 -2.19; Al 0.88 -3.44 -2.16"}}, "clean_surface": {"work_function_eV": {"rev-vdW-DF2": 4.91, "r²SCAN+rVV10": 4.83, "RPBE": 4.59}, "top_layer's_d_band_centre_from_the_Fermi_level_eV": {"rev-vdW-DF2": {"Ru": -0.86}}, "largest_Hirshfeld_moment_of_an_atom_muB": {"rev-vdW-DF2": 0.0, "r²SCAN+rVV10": 0.32, "RPBE": 0.0}}, "free_atom": {"moment_muB": {"rev-vdW-DF2": 1.0, "r²SCAN+rVV10": 1.0, "RPBE": 1.0}}, "notes_on_the_results": {"doubts": ["For the lowest site, the program warned in r²SCAN+rVV10 that a lower magnetic order may exist.", "The clean slab is magnetic in r²SCAN+rVV10 (up to 0.32 μB on an atom), but not in rev-vdW-DF2 and RPBE. That magnetism may be an error of the functional, which its values then carry."]}, "run_times": ["r²SCAN+rVV10 relaxation of a clean slab (64 atoms): 1,254 s on 16 vCPUs (AMD EPYC).", "rev-vdW-DF2 relaxation of a clean slab, 2 runs (64 atoms): 90 to 283 s each on 16 vCPUs (AMD EPYC).", "search for sites and paths on the learned potential PET-MAD-S v1.6.0 (65 atoms): 79 s on 8 vCPUs (AMD EPYC).", "rev-vdW-DF2 single points that steer the search in the DFT code, 4 runs (65 atoms): 26 to 160 s each on 16 vCPUs (AMD EPYC, Intel Xeon, Intel Xeon 6975P-C).", "search for sites and paths on the learned potential PET-MAD-S v1.6.0, corrected to the DFT points so far, 3 runs (65 atoms): 162 to 368 s each on 8 vCPUs (AMD EPYC).", "rev-vdW-DF2 points that settle a minimum, and its search for lower states, in the DFT code (65 atoms): 328 s on 16 vCPUs (Intel Xeon).", "rev-vdW-DF2 points that settle a saddle, and its search for lower states, in the DFT code (65 atoms): 354 s on 16 vCPUs (Intel Xeon).", "rev-vdW-DF2 single point of a clean slab, with the search for lower states, in the DFT code (64 atoms): 183 s on 16 vCPUs (AMD EPYC).", "rev-vdW-DF2 states of a free atom in the DFT code (1 atoms): 23 s on 8 vCPUs (AMD EPYC).", "rev-vdW-DF2 single points for the adatom's vibrations in the DFT code, 2 runs (65 atoms): 112 to 113 s each on 16 vCPUs (AMD EPYC, Intel Xeon).", "r²SCAN+rVV10 single point of a clean slab, with the search for lower states, in the DFT code (64 atoms): 363 s on 16 vCPUs (AMD EPYC).", "r²SCAN+rVV10 states of a free atom in the DFT code (1 atoms): 28 s on 8 vCPUs (AMD EPYC).", "r²SCAN+rVV10 points that settle a minimum, and its search for lower states, in the DFT code (65 atoms): 314 s on 16 vCPUs (AMD EPYC).", "r²SCAN+rVV10 points that settle a saddle, and its search for lower states, in the DFT code (65 atoms): 325 s on 16 vCPUs (Intel Xeon).", "RPBE relaxation of a clean slab, 2 runs (64 atoms): 79 to 199 s each on 16 vCPUs (AMD EPYC).", "RPBE single point of a clean slab, with the search for lower states, in the DFT code (64 atoms): 186 s on 16 vCPUs (AMD EPYC).", "RPBE states of a free atom in the DFT code (1 atoms): 10 s on 8 vCPUs (AMD EPYC).", "RPBE points that settle a minimum, and its search for lower states, in the DFT code (65 atoms): 151 s on 16 vCPUs (AMD EPYC).", "RPBE points that settle a saddle, and its search for lower states, in the DFT code (65 atoms): 150 s on 16 vCPUs (AMD EPYC)."]}